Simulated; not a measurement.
{"formula": "NaBBr3", "space_group": "P2_1/c", "property": "refractive index and optical absorption", "method": {"name": "r²SCAN+rVV10 by independent particles, moved to HSE06's gap, without excitons, local fields, phonons or spin–orbit coupling", "program": "dft", "known_error": "In our tests on 54 crystals with direct gaps over 1.2 eV, it missed the refractive index measured below the gap by 3% on average, while Abbe numbers were about a quarter too high, and absorption near the edge was often only half the measured."}, "notes": ["The onsets rest on HSE06's gap, which is too narrow in such halides, and leave out excitons, which lower a real edge and so take back part of that error. In our tests on five, that gap lay from 1.5 eV under the measured edge of absorption to 0.3 above it.", "Coordinates of k are in the reciprocal axes of the conventional cell.", "The remaining notes are on the crystal's structure and ground state.", "The gap of a halide in r²SCAN+rVV10 is typically 25 to 35% too narrow, by our tests."], "values": {"refractive_index_at_long_wavelengths": 1.86, "electronic_permittivity": 3.44, "refractive_index_at_589_nm": 1.89, "refractive_index_at_589_nm_by_polarisation": {"along b": 1.87, "at 51° from a": 1.87, "at 18° from c": 1.93}, "birefringence_at_long_wavelengths": 0.054, "birefringence_at_589_nm": 0.058, "abbe_number": 35, "onset_of_direct_absorption_at_1_per_μm_eV": 5.81, "onset_above_band_gap_eV": 0.22, "onset_of_direct_absorption_at_10_per_μm_eV": 6.04, "direct_absorption_at_589_nm_per_μm": 0, "efficiency_of_an_ideal_solar_cell_0.5_μm_thick_by_direct_absorption_percent": 0.0}, "structure": {"cell": {"a": 6.71, "b": 7.334, "c": 11.816, "beta": 123.68}, "sites": [["Na", "4e", 0.2142, 0.1084, 0.2578], ["B", "4e", 0.0976, 0.5848, 0.0479], ["Br", "4e", 0.082, 0.2022, 0.9315], ["Br", "4e", 0.2631, 0.6925, 0.9591], ["Br", "4e", 0.36, 0.0049, 0.7395]], "relaxed_in": "r²SCAN+rVV10", "starting_structure": "a calculated one from the Alexandria database"}, "ground_state": {"method": "r²SCAN+rVV10", "program": "dft", "energy_above_hull_meV_per_atom": 44, "magnetic_order": "none"}, "notes_on_the_results": {"notes": ["Every transition is moved up by 0.76 eV, which makes the least direct gap 5.79 eV, as in HSE06. The band gap in HSE06 is 5.59 eV, and without phonons nothing is absorbed between the two.", "The transition across r²SCAN+rVV10's least direct gap, at a point near k = (0.33, 0, 0.08), is weak: its Kane energy 2|p|²/m is 0.50 eV, as a mean over polarisations. The first transition at that point whose mean Kane energy is 1 eV or more lies 0.37 eV higher.", "Some polarisation reaches 1 per μm at 5.79 eV, and at 5.97 eV all of them do, a spread of 0.18 eV. The first polarisation lies at 14° from a and the last at 52° from c, 86° apart.", "Up to 13 eV, the mean ε₂, smoothed by 0.1 eV, has peaks of 3.9 at 6.9 eV and 6.3 at 9.9 eV."]}, "run_times": {"this_property": ["HSE06 single point with band energies (20 atoms, 12 k-points, bands at 8 k-points): 52 s on 16 vCPUs (Intel Xeon).", "r²SCAN+rVV10 single point with independent-particle optics (20 atoms, 36 k-points, 18-point k-mesh for the optics, 155 bands, k·p interpolation between the k-points): 18 s on 16 vCPUs (Intel Xeon).", "r²SCAN+rVV10 single point with independent-particle optics (20 atoms, 36 k-points, 1 k-point for the optics, 51 empty bands): 23 s on 16 vCPUs (Intel Xeon).", "Together these used 25 vCPU-minutes."]}}